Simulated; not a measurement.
{"formula": "Cu2InAlTe4", "space_group": "I-4", "property": "spin–orbit splittings at the band edges", "method": {"name": "r²SCAN with spin–orbit coupling", "program": "dft", "known_error": "In our tests on 11 semiconductors with no atom heavier than tellurium, r²SCAN's split-off energies were typically 5% under the measured ones (in Carrier and Wei, arXiv:cond-mat/0403409), while its gaps are usually too narrow, and its spin splittings have had only one test against measurement (Sakano et al., arXiv:1205.3005)."}, "notes": ["The bands, and so the gap, were made self-consistent with spin–orbit coupling, with no atom moved.", "The remaining notes are on the crystal's structure and ground state.", "r²SCAN+rVV10 puts Cu's and Ag's filled d levels too high, so such a compound's gap is typically 0.6 to 1.1 eV too narrow, and can close.", "With spin–orbit coupling a gap in r²SCAN+rVV10 is usually too narrow, so it needn't be nearer the real one than the gap without."], "structure": {"cell": {"a": 6.106, "c": 12.182}, "sites": [["Cu", "2a", 0, 0, 0], ["Cu", "2c", 0, 0.5, 0.25], ["In", "2b", 0, 0, 0.5], ["Al", "2d", 0, 0.5, 0.75], ["Te", "8g", 0.2286, 0.2372, 0.1304]], "relaxed_in": "r²SCAN+rVV10", "starting_structure": "a calculated one, made by putting other elements into a structure from the Materials Project or the Crystallography Open Database and relaxing it with the learned potential PET-OMat"}, "values": {"r²SCAN_gap_without_the_coupling_eV": 1.0, "r²SCAN_gap_with_the_coupling_eV": 0.83, "valence_top_at": "Γ", "conduction_bottom_at": "Γ", "valence_split_off_energy_eV": 0.5, "valence_spin_splitting_meV": 0, "valence_spin_splitting_coefficient_α_eV_Å": "under 0.05", "conduction_spin_splitting_meV": 0, "conduction_spin_splitting_coefficient_α_eV_Å": 0.11}, "ground_state": {"method": "r²SCAN+rVV10", "program": "dft", "energy_above_hull_meV_per_atom": 3, "magnetic_order": "none"}, "notes_on_the_results": {"notes": ["Without the coupling, the valence edge at Γ has three levels within 27 meV. With it, the second pair of levels there lies 26 meV lower than the first, and the third 510 meV lower. That fits one threefold level which the crystal field has split, with a split-off energy of 497 meV, though the levels' orbitals weren't examined.", "Without the coupling, the conduction edge isn't a threefold level that lies clear of the other bands, so it gets no split-off energy.", "Spins at the valence edge: the band's two branches lie within 1 meV of each other. Near Γ they have no splitting that is linear in k, or one with a coefficient under 0.05 eV Å.", "Spins at the conduction edge: the band's two branches lie within 1 meV of each other. Near Γ they part by 2αk, with a linear coefficient α of 0.11 eV Å across [0 0 1] and next to nothing along it. The spins turn the opposite way to k as k goes round the point, in Dresselhaus's pattern. Their component along any one axis makes up at most 50% of their squared length, with each direction of k weighted by its splitting squared."]}, "run_times": {"this_property": ["r²SCAN single point, 2 runs (8 atoms): 7 s (4×4×4 k-mesh) and 18 s (200 k-points) on 4 vCPUs (Intel Xeon).", "r²SCAN single point with band energies, 2 runs (8 atoms, 4×4×4 k-mesh): 45 s (bands at 23 k-points) and 66 s (bands at 62 k-points) on 4 vCPUs (Intel Xeon).", "r²SCAN+SOC single point with band energies (8 atoms, 4×4×4 k-mesh, with a search for the band edges): 59 s on 16 vCPUs (AMD EPYC).", "Together these used 25 vCPU-minutes."]}}